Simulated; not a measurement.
{"formula": "Cd3In2S6", "space_group": "R3", "property": "Bader charges", "method": {"name": "r²SCAN+rVV10, with Bader's analysis of the density", "program": "our DFT code", "known_error": "In our tests on over 100 crystals, our DFT code's and VASP's mean charges of an element differed by 0.01 e in the median, and by about 0.3 e at most, in perchlorates, where our DFT code's match a calculation with all the electrons."}, "notes": ["Sites are numbered by element in the order of the structure's list, and are given only where an element's atoms differ by 0.05 e or more.", "A Bader charge is not an oxidation state: in a salt it's usually smaller, and in an alloy it also counts how the atoms share the space.", "Our own script averages the atoms' charges, and gives any maximum of the density on a bond between two like atoms of a non-metal or metalloid to those atoms.", "The remaining notes are on the crystal's structure and ground state.", "The gap in r²SCAN+rVV10 is typically 20 to 30% too narrow, by our tests."], "values": {"mean_charges_e": {"Cd": 0.91, "In": 1.35, "S": -0.91}, "charges_of_unlike_sites_e": {"S1": -0.96, "S2": -0.94, "S3": -0.85, "S4": -0.9}, "mean_basin_volumes_Å3": {"Cd": 20.2, "In": 19.1, "S": 30.6}}, "structure": {"cell": {"a": 7.047, "c": 19.707}, "sites": [["Cd", "9b", 0.001, 0.3098, 0], ["In", "3a", 0, 0, 0.1669], ["In", "3a", 0, 0, 0.4999], ["S", "3a", 0, 0, 0.2929], ["S", "3a", 0, 0, 0.6261], ["S", "3a", 0, 0, 0.9428], ["S", "9b", -0.0047, 0.3329, 0.1288]], "relaxed_in": "r²SCAN+rVV10", "starting_structure": "a calculated one, made by putting other elements into a structure from the Materials Project or the Crystallography Open Database and relaxing it with the learned potential PET-OMat"}, "ground_state": {"method": "r²SCAN+rVV10", "program": "our DFT code", "energy_above_hull_meV_per_atom": 60, "magnetic_order": "none"}, "run_times": {"this_property": ["Our DFT code, r²SCAN+rVV10 single point with Bader charges (11 atoms, 162 k-points): 64 s on 4 vCPUs (Intel Xeon)."]}}